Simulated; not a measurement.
{"formula": "Bi3In5S12", "space_group": "C2/m", "property": "point defect", "of": {"defect": "S on Bi's site", "site": ["Bi", "4i", 0.3228, 0, 0.7699]}, "method": {"name": "r²SCAN supercell at one k-point, searched from several starting structures in PBEsol, corrected for its size, and set against HSE06's band edges", "program": "VASP 6.6.1, with our DFT code for the band edges and the permittivity, and pydefect 0.10.1 for the correction"}, "notes": ["Only the nearest neighbours are listed, so longer bonds may be left out.", "The remaining notes are on the crystal's structure and ground state.", "With spin–orbit coupling a gap in r²SCAN is usually too narrow, so it needn't be nearer the real one than the gap without."], "caution": "Some of these results are doubtful; see the notes after them.", "values": {"host_band_gap_eV": 2.09, "stable_charges": null, "transition_levels": [{"charges": "+1/0", "above_valence_band_eV": null, "below_conduction_band_eV": null}, {"charges": "0/-1", "above_valence_band_eV": null, "below_conduction_band_eV": null}], "formation_energy_with_fermi_level_at_valence_band_top_eV": {"+1": -0.05, "0": null, "-1": 2.48}, "formation_energy_with_fermi_level_in_mid_gap_eV": null, "growth_for_these_energies": {"favours_the_defect": "most", "chemical_potentials_from_elements_at_0_K_eV": {"S": 0.0, "Bi": -1.1}, "in_equilibrium_with": ["the phases into which the crystal would decompose, in its place", "elemental S", "solid In₂S₃ from the Materials Project", "solid BiInS₃ (structure by analogy)"]}, "opposite_growth": {"chemical_potentials_from_elements_at_0_K_eV": {"S": -0.73, "Bi": 0.0}, "in_equilibrium_with": ["the phases into which the crystal would decompose, in its place", "elemental Bi", "solid In₂S₃ from the Materials Project", "solid BiInS₃ (structure by analogy)"], "adds_to_formation_energy_eV": 1.83}, "unpaired_electrons": {"+1": 0, "0": 1, "-1": 0}}, "structure": {"cell": {"a": 33.423, "b": 3.892, "c": 14.464, "beta": 90.36}, "sites": [["Bi", "4i", 0.1344, 0, 0.4855], ["Bi", "4i", 0.3228, 0, 0.7699], ["Bi", "4i", 0.447, 0, 0.2902], ["In", "2a", 0, 0, 0], ["In", "2c", 0, 0, 0.5], ["In", "4i", 0.0698, 0, 0.22], ["In", "4i", 0.2179, 0, 0.9161], ["In", "4i", 0.3264, 0, 0.2799], ["In", "4i", 0.4022, 0, 0.0059], ["S", "4i", 0.0057, 0, 0.3187], ["S", "4i", 0.0621, 0, 0.9013], ["S", "4i", 0.1144, 0, 0.6816], ["S", "4i", 0.1251, 0, 0.1028], ["S", "4i", 0.193, 0, 0.3482], ["S", "4i", 0.2217, 0, 0.7372], ["S", "4i", 0.2277, 0, 0.0902], ["S", "4i", 0.3185, 0, 0.4591], ["S", "4i", 0.3376, 0, 0.1016], ["S", "4i", 0.397, 0, 0.6897], ["S", "4i", 0.4472, 0, 0.4729], ["S", "4i", 0.4661, 0, 0.8947]], "relaxed_in": "r²SCAN", "starting_structure": "a calculated one from the Materials Project"}, "ground_state": {"method": "r²SCAN", "program": "our DFT code", "energy_above_hull_meV_per_atom": 10, "magnetic_order": "none"}, "notes_on_the_results": {"notes": ["Charges from +1 to −1 were calculated, in a supercell of 120 atoms whose images lie 11.7 Å apart. There, at one mean-value k-point, away from Γ, VASP relaxed 13 defect structures with PBEsol, and then, with r²SCAN, the best at each charge that the defect held. A relaxation stops, often at its first step in the second functional, once it is predicted to gain under 4 meV more in the first or 8 meV in the second, and that gain is counted. One that runs out of steps may have up to 50 meV left. The size correction (after Kumagai and Oba) uses a static permittivity of 28 to 62 by axis. Of three sites it is on the one that is lowest at a charge of +1, by 0.42 and 0.45 eV in PBEsol. Its other charges were started only there, and on another site its levels may differ.", "Aligned by the mean electrostatic potential, HSE06's valence-band top lies 0.33 eV below r²SCAN's, and its conduction-band bottom 0.12 eV above r²SCAN's, whose gap is 1.64 eV with the supercell's settings. These values leave out spin–orbit coupling, which narrows the ground state's gap by 0.12 eV. Unless it is said below, a deep level stays put while those edges move, so its depth changes by that edge's shift.", "At a charge of +1, it has 5 S at 2.04 to 3.38 Å, where Bi had 5 S at 2.64 to 3.19 Å, and lies 0.8 Å off the site. At a charge of −1, it has 2 S at 2.07 Å, where Bi had 5 S at 2.64 to 3.19 Å (of which 3 S are now 3.27 to 3.43 Å away), and lies 0.4 Å off the site. At a charge of 0 the defect has the localised electron. 33% of its orbital is on one S, with 40% in all on three more S nearby. The first S's 3 bonds to S, of 2.04 to 2.16 Å, change by between −0.01 and +0.58 Å. The S moves 0.33 Å relative to those neighbours.", "These energies put the crystal 10 meV per atom above its competing phases of other formulas, which is within the functional's error, so it is taken as level with them, which narrows the chemical potentials' range or fixes them.", "The following capture's numbers are only for information, and aren't settled, since the energy of one of its two charges isn't. At a charge of 0 the defect can capture a hole from the valence-band top, which frees 1.21 eV. The atoms then move, by 5.7 amu^½ Å in mass-weighted distance, and give 0.69 eV to phonons, so the emission peaks at 0.51 eV. Of that relaxation, 0.12 eV is the correction for the cell's size, mostly for the ions' polarisation beyond it. The motion and its forces are only those within the cell. By the forces that set off that motion, the phonons' mean energy is 21 meV, and so the Huang–Rhys factor is 33. That makes the band 0.28 eV wide at half its height in the cold, and 0.46 eV at 300 K. The two states' parabolas cross 0.10 eV up, which is the classical barrier to capture without light. Any error in HSE06's gap passes into these energies.", "At a charge of 0 the electron is loosely trapped. In our tests such ones came out up to 1.1 eV deeper than in HSE06, so that charge's energy and levels aren't settled. That charge may be the lowest in mid-gap, so the energy there isn't settled.", "These numbers aren't settled, and are only for information. The charges that came out stable are +1, 0 and −1. With the Fermi level at the valence-band top, the formation energy came out at 1.16 eV at a charge of 0. A localised carrier's energy is from an orbital of the distorted cell without it, and moves with its band edge from r²SCAN to HSE06. Counted from the valence-band top, the runs put the level (+1/0) at 1.21 eV and the level (0/−1) at 1.32 eV. In mid-gap the formation energy came out at 0.99 eV.", "With the Fermi level less than 0.05 eV above the valence-band top its energy is below zero, so it would form until it had pushed the Fermi level back.", "The remaining notes are on the crystal's structure and ground state.", "The ground state's band edges weren't searched for again with spin–orbit coupling, so its gap with that may be too wide.", "Spin–orbit coupling narrows the gap in r²SCAN little, if at all. In our tests on such compounds of Pb, Bi or Po, that gap was typically 20 to 30% narrower than HSE06's, which may itself be too wide."], "on_the_method": {"known_error": "This sort of defect wasn't checked systematically, but donors' levels deeper than 0.1 eV were 0.4 eV from measured ones on average, and anion vacancies' 0.6 eV; formation energies were 0.5 eV off for Schottky and Frenkel pairs, nearly all in halides, and a like calculation of neutral oxygen vacancies was 0.8 eV off."}}, "run_times": {"this_property": ["Our DFT code, r²SCAN single point (40 atoms, 20 k-points): 7 s on 16 vCPUs (AMD EPYC).", "Our DFT code, HSE06 single point with band energies (40 atoms, 10 k-points, bands at 4 k-points): 4.7 min on 32 vCPUs (AMD EPYC).", "Our DFT code, r²SCAN single point with band energies (40 atoms, 40 k-points, bands at 4 k-points): 12 s on 16 vCPUs (AMD EPYC).", "Our DFT code, r²SCAN DFPT Γ-point phonons, permittivity and Born charges with their ground state (40 atoms, 40 k-points, further k-points of its own for the field's response): 10 min on 16 vCPUs (AMD EPYC).", "Our DFT code, r²SCAN DFPT Γ-point phonons with their ground state (40 atoms, 96 k-points): 39 min on 16 vCPUs (AMD EPYC).", "pydefect, finite-size charge corrections, 19 runs: 2 to 6 s each on 4 vCPUs, summing to 51 s.", "Its runs, timed or not, include those on the perfect crystal, and any on an element, but not those behind its hull of competing phases."]}}